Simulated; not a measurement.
{"material": "amorphous SiO₂/largely crystalline HfO₂ with an oxide layer of Mo, at 3.6×10¹⁴ cations/cm²", "family": "thinner and thicker dipole layers between amorphous silica and largely crystalline hafnia", "design": {"dopant": "Mo", "codopant": null, "share": 50, "cations": 4}, "added_cations_1e14_per_cm2": {"Mo": 3.63}, "method": "Learned potentials made this structure. NEP89 quenched the two films, and PET-MAD relaxed them, and then, with every mass set to 25 u, melted the middle of the stack at 5000 K, held it at 3200 K for 4.5 ps, cooled it to 1400 K in 9 ps and then to 100 K, and relaxed it. r²SCAN at 500 eV (PAW, Γ point, dipole correction) then relaxed it for up to 12 steps, towards 0.12 eV/Å. Atoms tagged 0 stayed where the potentials put them, and those tagged 2 moved as one body. The undoped stacks' and crystalline oxides' values were calculated beforehand in the DFT code, with the same PAW files. A threshold shift is the vacuum step of a blank, which is the same stack with a layer of HfO₂, less this stack's. The blank's layer has as many cations as this one. What HSE06 adds to the blank is taken from a blank with eight. No cell was tested for whether bonds still join the silica to the hafnia.", "check_against_measurements": "At this dose the method failed its check. With La, Al and Y, mean shifts from the blank were 0.165 V off, where predicting no shift gives 0.166, though the three came out in the measured order. From the stack with no layer, which wasn't the check's zero, they were 0.05 V off. The measured values were interpolated or scaled from other doses, and the other elements and quantities are unchecked at this one. No measured shift was compared for Mo.", "limits": "There is no silicon channel, gate metal or fixed charge, and the layer was put at the interface by hand. The potentials have no explicit long-range electrostatics. PET-MAD's energies favour large dipoles more than r²SCAN's do, so it probably exaggerates differences between layers. The slab's free faces can set its gap. The melt's height is fixed by an assumed volume for each oxide, which the added thickness mostly repeats.", "note": "This is one small glass. Its step scatters from glass to glass by 0.6 to 1.2 V, depending on the layer, so only the mean of many is a prediction. A state's shares are as the DFT code divides it among the atoms, and another division would give other shares.", "zero_of_the_shifts": "The blank only adds HfO₂ to HfO₂, which should shift nothing, yet its vacuum step lies 0.21 ± 0.05 V from that of the stack with no layer, for an unknown cause. So the zero of these shifts is unsure by about that much, and those from the blank were mostly more negative than the measured ones. This layer's mean shift is negative from the blank and positive from the stack with no layer, so the calculation doesn't show which way it moves a threshold.", "r2SCAN": {"vacuum_step_hafnia_less_silica_eV": -1.166, "slab_gap_eV": 2.82, "highest_filled_state_shares": {"O": 0.95, "Si": 0.0, "Hf": 0.05, "Mo": 0.0}, "lowest_empty_state_shares": {"O": 0.4, "Si": 0.01, "Hf": 0.02, "Mo": 0.57}, "threshold_shift_V": -0.256, "largest_force_left_eV_per_angstrom": 0.101, "dopants": {"Mo": {"effective_coordination_number": 4.05, "oxygen_bond_angstrom": 1.792, "share_of_its_oxygens_on_Si": 0.31, "share_of_its_oxygens_on_Hf": 0.38}}, "Si_O_Si_bridges": 42, "oxygens_on_one_Si": 12, "O_O_bonds": 0}, "HSE06_on_that_structure": {"vacuum_step_hafnia_less_silica_eV": -1.246, "slab_gap_eV": 3.871}, "structure_from_the_learned_potentials": {"cell_angstrom": [10.5, 10.5, 29.0], "elements": "O Si Si Si O O O Si O O O O O O O Si O O Si Si O O Si O O Si O O Si O Si O Si O Si O O O Si O O O O O Si Si O O O Si O O O O Si O O Si O O O O O Si O Si O Si Si Si O O O O Hf O O O Hf Hf O Hf O Hf Hf O O Hf O O O O Hf O O O O Hf Hf O O O Hf O O Hf O O O O Hf O Hf Hf O O Hf Hf Hf O O O O O O O O O Hf O O Hf Hf Hf Hf O O O O Hf O O O O Mo O O O O O O O Mo O O O O O Mo Mo", "tags": "0001010110010101001110110111000101111000000100001001010101111010110001011212121111122222121211121222222211212221121212112122121111212212112221111111111111111111", "positions_angstrom": [[7.743, 0.365, 5.784], [9.655, 6.299, 8.402], [7.18, 1.645, 6.659], [8.058, 8.128, 10.652], [1.966, 5.513, 5.986], [2.45, 3.341, 9.867], [10.245, 7.582, 7.618], [2.799, 8.924, 10.42], [0.982, 1.455, 11.33], [6.762, 8.245, 5.589], [7.498, 1.3, 8.237], [8.269, 0.218, 13.273], [8.402, 5.485, 7.752], [0.072, 1.281, 15.376], [0.429, 5.288, 8.324], [1.51, 0.38, 12.371], [3.124, 0.401, 7.01], [3.268, 7.054, 7.748], [2.598, 6.555, 12.256], [0.404, 4.427, 11.832], [8.978, 8.495, 11.933], [9.973, 4.476, 6.032], [5.102, 7.273, 10.999], [3.707, 7.868, 18.763], [5.882, 6.712, 7.577], [9.301, 9.442, 13.198], [6.694, 7.392, 11.193], [7.47, 9.631, 10.172], [1.796, 0.036, 7.88], [5.55, 1.588, 6.459], [4.544, 6.226, 8.335], [2.072, 7.612, 11.1], [3.195, 3.532, 8.427], [8.936, 7.092, 9.701], [5.885, 5.797, 15.964], [1.981, 3.412, 15.872], [9.031, 6.184, 14.582], [1.057, 1.199, 8.775], [6.973, 10.341, 8.786], [4.412, 6.795, 5.45], [4.245, 4.676, 7.952], [9.366, 8.758, 5.598], [4.045, 2.17, 8.535], [1.851, 5.169, 11.852], [7.913, 9.271, 6.178], [8.308, 4.665, 6.355], [7.144, 5.593, 5.551], [2.264, 9.379, 8.926], [9.684, 5.445, 12.151], [2.872, 6.86, 6.17], [5.365, 10.351, 8.428], [4.798, 6.14, 9.892], [7.734, 9.245, 7.827], [4.402, 8.619, 10.404], [6.051, 6.814, 5.965], [0.085, 3.53, 10.496], [7.751, 3.126, 6.329], [6.903, 0.323, 14.133], [2.615, 0.671, 16.35], [2.488, 6.1, 16.474], [2.623, 10.056, 11.565], [1.903, 3.441, 7.415], [0.324, 9.985, 13.005], [0.908, 4.65, 6.892], [4.239, 6.715, 12.253], [3.236, 6.717, 15.189], [0.64, 10.018, 6.909], [0.274, 8.526, 6.418], [4.538, 0.976, 7.577], [1.15, 2.349, 9.998], [1.712, 7.989, 5.78], [6.138, 1.72, 13.783], [8.874, 7.537, 19.575], [2.171, 5.753, 21.729], [9.917, 2.248, 19.328], [10.144, 2.258, 21.522], [7.057, 0.216, 15.758], [2.172, 9.254, 21.732], [5.016, 2.227, 19.366], [1.901, 7.284, 18.066], [6.352, 2.33, 17.811], [4.862, 5.896, 19.37], [6.642, 7.276, 15.734], [3.637, 9.252, 23.129], [6.302, 0.509, 22.027], [7.417, 2.26, 21.73], [4.889, 5.758, 21.545], [6.302, 7.507, 22.028], [8.615, 6.086, 17.151], [4.932, 0.506, 23.502], [3.723, 0.335, 19.428], [7.748, 4.009, 23.546], [9.992, 9.146, 19.404], [3.318, 2.668, 18.457], [0.845, 2.24, 17.921], [7.414, 9.259, 21.732], [6.237, 0.518, 19.786], [3.637, 2.252, 23.129], [8.894, 2.257, 23.11], [10.186, 7.508, 23.477], [7.746, 0.51, 23.545], [10.143, 5.757, 21.522], [3.636, 5.752, 23.127], [4.889, 9.258, 21.546], [0.89, 7.416, 19.875], [2.106, 0.659, 18.368], [2.489, 7.502, 23.546], [5.799, 9.611, 17.629], [2.489, 4.003, 23.545], [4.933, 7.504, 23.502], [1.058, 0.503, 22.01], [2.304, 6.797, 13.85], [9.758, 5.784, 19.462], [1.057, 4.002, 22.007], [0.791, 0.612, 19.927], [2.489, 0.502, 23.55], [7.904, 3.769, 17.138], [8.894, 5.756, 23.11], [1.892, 4.086, 17.93], [5.707, 4.062, 19.888], [10.188, 4.004, 23.478], [0.733, 3.906, 19.851], [10.185, 0.507, 23.478], [4.933, 4.006, 23.503], [6.005, 7.511, 19.944], [4.89, 2.259, 21.546], [1.199, 9.302, 18.14], [8.798, 2.008, 17.483], [4.996, 9.223, 19.436], [8.699, 4.057, 19.045], [2.172, 2.251, 21.731], [5.574, 8.935, 15.724], [1.057, 7.504, 22.007], [8.893, 9.257, 23.11], [7.422, 0.525, 17.842], [7.416, 5.758, 21.73], [2.982, 5.435, 18.971], [6.757, 4.501, 15.641], [7.747, 7.507, 23.544], [6.302, 4.008, 22.028], [10.142, 9.257, 21.522], [0.552, 5.632, 17.984], [3.743, 8.219, 15.634], [8.645, 8.987, 17.353], [9.079, 4.614, 13.858], [6.395, 2.338, 10.933], [4.588, 5.824, 14.987], [2.246, 1.234, 13.575], [8.845, 0.336, 19.325], [9.178, 3.703, 15.419], [5.586, 5.698, 17.551], [7.519, 4.154, 13.01], [9.055, 7.609, 16.219], [0.167, 3.611, 13.291], [4.611, 3.772, 12.423], [0.25, 7.619, 16.475], [5.862, 9.607, 13.886], [9.061, 8.684, 14.618], [1.674, 1.754, 15.262], [6.111, 3.013, 12.455]]}, "structure_after_r2SCAN": {"cell_angstrom": [10.5, 10.5, 29.0], "elements": "O Si Si Si O O O Si O O O O O O O Si O O Si Si O O Si O O Si O O Si O Si O Si O Si O O O Si O O O O O Si Si O O O Si O O O O Si O O Si O O O O O Si O Si O Si Si Si O O O O Hf O O O Hf Hf O Hf O Hf Hf O O Hf O O O O Hf O O O O Hf Hf O O O Hf O O Hf O O O O Hf O Hf Hf O O Hf Hf Hf O O O O O O O O O Hf O O Hf Hf Hf Hf O O O O Hf O O O O Mo O O O O O O O Mo O O O O O Mo Mo", "tags": "0001010110010101001110110111000101111000000100001001010101111010110001011212121111122222121211121222222211212221121212112122121111212212112221111111111111111111", "positions_angstrom": [[7.743, 0.365, 5.784], [9.655, 6.299, 8.402], [7.18, 1.645, 6.659], [8.05, 8.127, 10.63], [1.966, 5.513, 5.986], [2.452, 3.323, 9.865], [10.245, 7.582, 7.618], [2.809, 8.939, 10.401], [0.936, 1.438, 11.297], [6.762, 8.245, 5.589], [7.498, 1.3, 8.237], [8.261, 0.274, 13.124], [8.402, 5.485, 7.752], [-0.097, 1.352, 15.14], [0.429, 5.288, 8.324], [1.487, 0.378, 12.339], [3.124, 0.401, 7.01], [3.268, 7.054, 7.748], [2.563, 6.566, 12.153], [0.415, 4.449, 11.754], [8.995, 8.5, 11.881], [9.973, 4.476, 6.032], [5.098, 7.298, 10.99], [3.526, 7.857, 18.548], [5.882, 6.712, 7.577], [9.27, 9.481, 13.124], [6.69, 7.394, 11.184], [7.457, 9.634, 10.167], [1.796, 0.036, 7.88], [5.55, 1.588, 6.459], [4.544, 6.226, 8.335], [2.058, 7.609, 10.991], [3.195, 3.532, 8.427], [8.922, 7.092, 9.681], [5.737, 5.8, 15.783], [1.839, 3.46, 15.747], [8.962, 6.253, 14.445], [1.057, 1.199, 8.775], [6.973, 10.341, 8.786], [4.412, 6.795, 5.45], [4.245, 4.676, 7.952], [9.366, 8.758, 5.598], [4.045, 2.17, 8.535], [1.879, 5.156, 11.739], [7.913, 9.271, 6.178], [8.308, 4.665, 6.355], [7.144, 5.593, 5.551], [2.264, 9.379, 8.926], [9.733, 5.509, 12.044], [2.872, 6.86, 6.17], [5.365, 10.351, 8.428], [4.798, 6.155, 9.889], [7.734, 9.245, 7.827], [4.412, 8.644, 10.387], [6.051, 6.814, 5.965], [0.069, 3.527, 10.44], [7.751, 3.126, 6.329], [6.862, 0.343, 13.937], [2.42, 0.662, 16.207], [2.336, 6.204, 16.301], [2.617, 10.051, 11.559], [1.903, 3.441, 7.415], [0.314, 9.972, 12.979], [0.908, 4.65, 6.892], [4.198, 6.76, 12.224], [3.103, 6.789, 15.027], [0.64, 10.018, 6.909], [0.274, 8.526, 6.418], [4.538, 0.976, 7.577], [1.14, 2.345, 9.984], [1.712, 7.989, 5.78], [6.121, 1.756, 13.606], [8.655, 7.519, 19.389], [1.92, 5.729, 21.527], [9.699, 2.228, 19.123], [9.893, 2.234, 21.321], [6.946, 0.217, 15.567], [1.921, 9.229, 21.53], [4.809, 2.199, 19.171], [1.704, 7.276, 17.899], [6.137, 2.304, 17.61], [4.669, 5.876, 19.172], [6.506, 7.277, 15.553], [3.386, 9.228, 22.928], [6.051, 0.485, 21.826], [7.166, 2.236, 21.528], [4.638, 5.734, 21.344], [6.051, 7.483, 21.826], [8.444, 6.088, 17.002], [4.681, 0.482, 23.3], [3.534, 0.297, 19.222], [7.497, 3.985, 23.344], [9.763, 9.131, 19.197], [3.094, 2.634, 18.314], [0.629, 2.208, 17.716], [7.163, 9.235, 21.531], [6.034, 0.496, 19.591], [3.386, 2.228, 22.928], [8.643, 2.233, 22.908], [9.936, 7.484, 23.275], [7.495, 0.486, 23.343], [9.892, 5.732, 21.321], [3.385, 5.728, 22.926], [4.638, 9.234, 21.344], [0.647, 7.391, 19.682], [1.902, 0.645, 18.202], [2.238, 7.478, 23.344], [5.637, 9.593, 17.41], [2.238, 3.978, 23.344], [4.682, 7.48, 23.301], [0.807, 0.478, 21.809], [2.158, 6.844, 13.702], [9.537, 5.774, 19.246], [0.806, 3.978, 21.806], [0.568, 0.598, 19.735], [2.238, 0.478, 23.349], [7.679, 3.747, 16.959], [8.643, 5.732, 22.908], [1.685, 4.063, 17.795], [5.496, 4.036, 19.69], [9.937, 3.98, 23.276], [0.51, 3.88, 19.656], [9.934, 0.483, 23.276], [4.682, 3.982, 23.302], [5.797, 7.489, 19.751], [4.639, 2.235, 21.345], [1.0, 9.29, 17.972], [8.59, 1.999, 17.277], [4.815, 9.198, 19.217], [8.48, 4.037, 18.848], [1.921, 2.227, 21.53], [5.481, 8.964, 15.48], [0.806, 7.479, 21.806], [8.642, 9.233, 22.908], [7.232, 0.509, 17.659], [7.165, 5.734, 21.529], [2.785, 5.431, 18.79], [6.571, 4.486, 15.434], [7.496, 7.483, 23.343], [6.051, 3.984, 21.827], [9.892, 9.233, 21.321], [0.362, 5.614, 17.786], [3.649, 8.295, 15.379], [8.485, 8.997, 17.229], [9.068, 4.676, 13.732], [6.404, 2.428, 10.799], [4.42, 5.847, 14.848], [2.214, 1.264, 13.515], [8.635, 0.342, 19.15], [9.04, 3.767, 15.279], [5.466, 5.675, 17.376], [7.527, 4.228, 12.832], [8.888, 7.612, 16.077], [0.162, 3.657, 13.214], [4.617, 3.859, 12.275], [0.077, 7.628, 16.33], [5.845, 9.621, 13.64], [8.919, 8.747, 14.527], [1.516, 1.8, 15.145], [6.111, 3.09, 12.324]]}, "run_times": ["melt and quench of 2 cells with the learned potential PET-MAD, 64 runs (160 atoms): 2,015 to 5,347 s each on 4 vCPUs (AMD EPYC, Intel Xeon).", "r²SCAN relaxation, 128 runs (160 atoms): 120 to 696 s each on 16 vCPUs (AMD EPYC, Intel Xeon).", "HSE06 single point, 4 runs (160 atoms): 704 to 788 s each on 16 vCPUs (AMD EPYC, Intel Xeon)."]}